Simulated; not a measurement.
{"formula": "K2NpBr4Cl2", "space_group": "C2/m", "property": "magnetic ground state among collinear orders", "method": {"name": "r²SCAN+rVV10", "program": "dft", "known_error": "On compounds of Ce, Yb and the actinides in our tests, it told rightly whether a magnet has a net moment or is an antiferromagnet in 29 of 41, and gave moments to 30 of 43 that have no magnetic order."}, "notes": ["The moments are spins alone, and a site's is that within a sphere whose radius is about 0.4 of its atom's shortest bond.", "The values with spin–orbit coupling rest on a further run, with no atom moved and the spins started along c. All the others leave it out. A small change in an actinide's spin doesn't show that the coupling matters little.", "A partly filled 5f shell has several states in r²SCAN, and a calculation can end in one that is up to 0.1 eV per atom above the lowest, with another gap and another ranking of the magnetic orders.", "The moments on neptunium are the spins alone, without the orbital moment, which opposes the spin and is usually as large or larger. The real moments on neptunium, and their order, may be quite different, or they may vanish.", "The fillings of the 5f orbitals in these states weren't compared, so some of the difference between them may not be a coupling of the spins.", "r²SCAN puts the filled 5f levels of neptunium too high and the empty ones too low, so the real gap may be much wider than r²SCAN's, as it was by 1.5 to 2 eV in our tests of three dioxides.", "With spin–orbit coupling a gap in r²SCAN+rVV10 is usually too narrow, so it needn't be nearer the real one than the gap without."], "caution": "Some of these results are doubtful; see the notes after them.", "structure": {"cell": {"a": 12.681, "b": 7.553, "c": 7.642, "beta": 127}, "sites": [["K", "4i", 0.2461, 0, 0.7533], ["Np", "2a", 0, 0, 0], ["Br", "8j", 0.0454, 0.2556, 0.2965], ["Cl", "4i", 0.2477, 0, 0.1636]], "relaxed_in": "r²SCAN+rVV10", "starting_structure": "a calculated one from the Alexandria database"}, "values": {"magnetic_order": "antiferromagnetic", "kind_of_order_is_decided_in_this_method": true, "net_moment_μB_per_formula_unit": 0.0, "site_moments_μB": {"Np": [2.88, -2.88]}, "with_spin_orbit": {"sizes_of_spin_moments_μB": {"Np": 2.73}}, "without_it_on_the_same_k_points": {"sizes_of_spin_moments_μB": {"Np": 2.88}}, "list_of_orders": [{"order": "the ground state's order (spins opposed in half of the Np–Np pairs at 7.35 Å and half at 7.43 Å)", "energy_meV_per_magnetic_atom": -171}, {"order": "parallel spins", "energy_meV_per_magnetic_atom": 0}, {"order": "spins opposed in all of the Np–Np pairs at 7.35 Å and none at 7.43 Å", "energy_meV_per_magnetic_atom": 0.1}, {"order": "spins opposed in all of the Np–Np pairs at 7.35 Å and all at 7.43 Å", "energy_meV_per_magnetic_atom": 0.4}]}, "ground_state": {"method": "r²SCAN+rVV10", "program": "dft", "energy_above_hull_meV_per_atom": 15}, "notes_on_the_results": {"notes": ["By their coarse meshes of k-points, the list's energies can be several meV off.", "Spins are opposed in half of the Np–Np pairs at 7.38 Å and in all at 7.55 Å. The spins form alternating (1 1 −1) layers, 5.4 Å apart. With its spins parallel, the net moment is 3.00 μB per formula unit, which counts the spin outside the spheres too.", "This is the lowest state found from ten collinear starts. The list's distances and energies, per Np, are from rougher runs with fewer k-points, on the structure relaxed from parallel spins. With the two compared states relaxed and with the full k-points, this state lies 174 meV per Np below parallel spins. The list leaves out further states, from +0.4 up."]}}